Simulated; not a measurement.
{"property": "binding energies and charge levels of a defect pair", "host": "Hf₀.₅Zr₀.₅O₂ in hafnia's polar orthorhombic form, with Hf and Zr in alternate (001) planes", "formula": "HfZrO4", "space_group": "Pc", "defect": "Mg on a site of Hf next to Y on a site of Zr", "symbol": "Mg_Hf–Y_Zr", "method": "The defects' values and the gaps are calculated by DFT, and not measured. The main ones are the hybrid HSE06's, with PBE0's and r²SCAN's beside them where those were obtained. The program is the DFT code, a plane-wave PAW code, at 420 eV, with one mean-value k-point in each supercell. In every functional the cell is held at r²SCAN's lattice, and the host's sites and the distances between them are r²SCAN's. At each charge r²SCAN relaxed many starts in the small cell (sites, bonds made or broken, spins and random moves), and the best of those in the main cell. HSE06 then relaxed the best few at the charges that might be stable, with further starts where a carrier might settle on one atom. PBE0, whose gap is wider, relaxed HSE06's lowest states again. Charged cells have Kumagai and Oba's correction (Phys. Rev. B 89, 195205), by our own code, with the static permittivity. Band edges are the perfect crystal's in the same functional, a hybrid's from a coarse mesh plus r²SCAN's change to a fine one, and they aren't shifted to the measured gap. As a check of the size, r²SCAN's lowest structures were relaxed again in the large cell. There is no spin–orbit coupling, dispersion term or vibrational energy. Each run's spin is collinear and fixed. Open shells with no net spin were tried only on dangling bonds in a covalent crystal, or where some moments had turned over by themselves. Holes on separate anions were mostly tried only with parallel spins, so their net spin is undecided.", "known_error": "Against 60 measured levels of pairs, most of them in Si and none a deep one in an oxide, this method's HSE06 missed by 0.09 eV on average and by at most 0.42, so close levels or spins may be in the wrong order, and 14 of the 60 came out metastable or at or beyond a band's edge. Against 18 measured binding energies HSE06 missed by 0.21 eV on average and by at most 0.74, nearly always binding too strongly. Other functionals' values weren't checked against measurements. Levels in wide-gap oxides and nitrides are probably less sure, since they move with the share of exact exchange. The large cell moved about 95% of r²SCAN's levels and bindings by 0.09 eV or less, though it tends to move a layered host's further. Searching 61 defects again, with three times the random moves, found a lower state in HSE06 for 5 of them, by 0.2 to 0.5 eV, and at 7 of 183 stable charges.", "definitions": "The two parts are nearest neighbours of their kinds of site, and an interstitial lies beside its partner or on an atom beside it. A binding energy is the separate parts' energy less the pair's, so it's positive where they attract. At a fixed charge the parts share it in the cheapest way that their counted states allow, which may leave a hole (h⁺) or an electron (e⁻) to the crystal. At a given Fermi level each has its own stable charge, and electrons come and go at that level. A neutral defect is the lowest of its neutral state and its charged ones with their carriers given to the crystal, at the band's edge or self-trapped. Each charge has the lowest sites, shape and spin that were found for it, so a level may join states on unlike sites. Levels are thermodynamic. Stable charges, structures and unlabelled values are HSE06's. A level at or just beyond an edge is of a localised state, and may lie inside the real gap, above all where HSE06's is too narrow. Another functional's values are for the same charges, from its own valence band, and may lie outside its own gap. They're left out where no such state was obtained in it, or its lowest isn't counted. A state isn't counted if a carrier has over 30% of its weight spread on the far half of the atoms, so shallow, hydrogen-like levels are missing, and such a donor or acceptor shows as charged across the gap. Nor is one in which the host breaks down at an extreme charge, by joining its anions with more holes than the parts bring or by further atoms leaving their sites, though most that have a milder charge's shape do count, as do most pairs with v_O at +2. Such states weren't searched in full. A state's energy is its cell's less the perfect cell's, with its electrons exchanged at the valence band's top and no reservoir for its atoms. Its nearest atoms are in Å from its middle. An atom's moment is the spin in its share of the cell, which can be a neighbour's dangling bond's. A small v is a vacancy.", "notes_with_values_in_HSE06_unless_they_name_another_method": ["At charges of +5 and above the search is much less sure in this polar host. In HSE06, like defects in polar HfO₂ and Hf₀.₅Zr₀.₅O₂ differed there by up to 2 eV.", "Some of these results are doubtful; see the notes after them."], "band_gap_eV": {"HSE06": 5.58, "PBE0": 6.35, "r2SCAN": 4.47}, "binding_energies": {"at_fixed_charge": [{"reaction": "Mg_Hf(+1) + Y_Zr(0) → Mg_Hf–Y_Zr(+1)", "binding_eV": {"HSE06": 0.78}}, {"reaction": "Mg_Hf(+1) + Y_Zr(-1) → Mg_Hf–Y_Zr(0)", "binding_eV": {"HSE06": 0.74, "r2SCAN": 0.78, "r2SCAN_in_the_large_cell": 0.76}}, {"reaction": "Mg_Hf(0) + Y_Zr(-1) → Mg_Hf–Y_Zr(-1)", "binding_eV": {"HSE06": 0.35, "PBE0": 0.37, "r2SCAN": 0.41, "r2SCAN_in_the_large_cell": 0.4}}, {"reaction": "Mg_Hf(-2) + Y_Zr(-1) → Mg_Hf–Y_Zr(-3)", "binding_eV": {"HSE06": -0.24, "PBE0": -0.24, "r2SCAN": -0.24, "r2SCAN_in_the_large_cell": -0.27}}], "by_fermi_level_in_HSE06": [{"fermi_level": "the host's own trapped hole's", "reaction": "Mg_Hf(+1) + Y_Zr(+1) + e⁻ → Mg_Hf–Y_Zr(+1)", "doubt": "Undecided, since in HSE06 it would move by -0.7 eV with the rearranged states that aren't counted.", "binding_eV": {"HSE06": 0.7}}, {"fermi_level": "mid-gap", "reaction": "Mg_Hf(-2) + Y_Zr(-1) → Mg_Hf–Y_Zr(-3)", "binding_eV": {"HSE06": -0.24}}, {"fermi_level": "the conduction band's bottom", "reaction": "Mg_Hf(-2) + Y_Zr(-1) → Mg_Hf–Y_Zr(-3)", "binding_eV": {"HSE06": -0.24}}], "between_neutral_defects_in_HSE06": {"binding_eV": {"HSE06": 0.94}, "with_their_carriers_in_the_crystal": []}}, "stable_charges_in_HSE06": [1, 0, -1, -3], "charge_transition_levels": [{"transition": "(+1/0)", "above_valence_band_eV": {"HSE06": 0.63, "PBE0": 1.0}, "below_conduction_band_in_HSE06_eV": 4.96}, {"transition": "(0/-1)", "above_valence_band_eV": {"HSE06": 1.18, "PBE0": 1.55, "r2SCAN": 0.5, "r2SCAN_in_the_large_cell": 0.53}, "below_conduction_band_in_HSE06_eV": 4.41}, {"transition": "(-1/-3)", "above_valence_band_eV": {"HSE06": 1.34, "PBE0": 1.73, "r2SCAN": 0.53, "r2SCAN_in_the_large_cell": 0.52}, "below_conduction_band_in_HSE06_eV": 4.24}], "levels_of_metastable_charges_between": [{"transition": "(-1/-2)", "above_valence_band_eV": {"HSE06": 1.35, "PBE0": 1.74, "r2SCAN": 0.42, "r2SCAN_in_the_large_cell": 0.4}, "below_conduction_band_in_HSE06_eV": 4.23}, {"transition": "(-2/-3)", "above_valence_band_eV": {"HSE06": 1.32, "PBE0": 1.71, "r2SCAN": 0.63, "r2SCAN_in_the_large_cell": 0.64}, "below_conduction_band_in_HSE06_eV": 4.26}], "parts_alone": {"Mg_Hf": {"stable_charges_in_HSE06": [1, 0, -1, -2], "charge_transition_levels": [{"transition": "(+1/0)", "above_valence_band_eV": {"HSE06": 0.79, "r2SCAN": 0.12, "r2SCAN_in_the_large_cell": 0.16}, "below_conduction_band_in_HSE06_eV": 4.79}, {"transition": "(0/-1)", "above_valence_band_eV": {"HSE06": 1.01, "PBE0": 1.39, "r2SCAN": 0.01, "r2SCAN_in_the_large_cell": -0.02}, "below_conduction_band_in_HSE06_eV": 4.57}, {"transition": "(-1/-2)", "above_valence_band_eV": {"HSE06": 1.07, "PBE0": 1.46, "r2SCAN": 0.4, "r2SCAN_in_the_large_cell": 0.38}, "below_conduction_band_in_HSE06_eV": 4.51}]}, "Y_Zr": {"stable_charges_in_HSE06": [1, 0, -1], "charge_transition_levels": [{"transition": "(+1/0)", "above_valence_band_eV": {"HSE06": 0.42, "PBE0": 0.8, "r2SCAN": -0.14, "r2SCAN_in_the_large_cell": -0.11}, "below_conduction_band_in_HSE06_eV": 5.16}, {"transition": "(0/-1)", "above_valence_band_eV": {"HSE06": 0.58, "PBE0": 0.96, "r2SCAN": 0.02, "r2SCAN_in_the_large_cell": 0.03}, "below_conduction_band_in_HSE06_eV": 5.0}]}}, "states": [{"method": "HSE06", "charge": 1, "stable_for_fermi_levels_eV": [0.0, 0.63], "net_spin_μB": 2, "structure": "One Y lies on a 7-fold site of Zr, with 7 O at 2.16 to 2.35 Å. One Mg lies 0.57 Å from a 7-fold site of Hf, with 6 O at 1.94 to 2.20 Å. Those two atoms are 3.16 Å apart. Of the host's other atoms, these have drawn together: O–O from 2.72 to 1.31 Å and O–Hf from 3.45 to 2.71 Å. Of the host's other atoms, these have drawn apart: Zr–O from 2.17 to 2.96 Å and O–Hf from 2.14 to 3.15 Å. Its largest moments, in μB, are 0.62 on O, 0.50 on O, 0.44 on O and 0.36 on O.", "energy_eV": {"HSE06": 14141.685}, "of_which_Kumagai_Oba_correction_eV": -0.191, "nearest_atoms": ["Y -0.09 -0.90 1.29", "Mg 0.09 0.90 -1.29", "O -1.32 0.48 -0.03", "O 1.35 0.10 -2.63", "O 1.51 0.18 -0.04", "O 0.15 2.85 -1.97", "O -1.42 0.38 -2.61", "O 0.77 -2.72 0.50", "O 1.38 2.66 -1.58", "O 1.38 0.11 2.63", "O -0.73 -1.90 3.25", "O -1.96 -1.97 0.47", "O -1.41 0.53 2.59", "O -0.66 -1.89 -1.99", "O 0.71 2.37 1.26", "O 1.94 2.53 3.06"], "next_state_found": {"method": "HSE06", "higher_by_eV": {"HSE06": 0.14}, "net_spin_μB": 2, "structure": "One Y lies on a 7-fold site of Zr, with 7 O at 2.16 to 2.40 Å. One Mg lies 0.43 Å from a 7-fold site of Hf, with 6 O at 1.98 to 2.41 Å. Those two atoms are 3.19 Å apart. Of the host's other atoms, these have drawn together: O–O from 2.72 to 1.46 Å and O–Hf from 3.45 to 2.71 Å. Of the host's other atoms, these have drawn apart: O–Hf from 2.14 to 3.25 Å. Its largest moments, in μB, are 0.66 on O, 0.63 on O, 0.34 on O and 0.27 on O."}}, {"method": "HSE06", "charge": 0, "stable_for_fermi_levels_eV": [0.63, 1.18], "net_spin_μB": 1, "structure": "One Mg lies 0.40 Å from a 7-fold site of Hf, with 7 O at 2.00 to 2.58 Å. One Y lies on a 7-fold site of Zr, with 8 O at 2.20 to 2.89 Å. One O lies between the sites, with 1 O at 1.42 Å, 1 Mg at 2.02 Å, 1 Y at 2.51 Å and 1 Hf at 2.69 Å. A 3-fold site of O is empty, 2.41 Å from the Mg, 2.02 Å from the Y and 1.56 Å from the O. Its largest moments, in μB, are 0.55 on O and 0.35 on O.", "energy_eV": {"HSE06": 14142.312}, "of_which_Kumagai_Oba_correction_eV": 0, "nearest_atoms": ["Mg -0.18 -1.59 -1.25", "Y -0.38 1.47 1.39", "O 0.14 0.34 -0.79", "O -0.85 0.40 -1.80", "O -1.50 -2.24 0.11", "O 1.02 -2.65 -2.48", "O 1.17 -2.41 0.14", "O -1.74 -2.29 -2.49", "O 1.85 -0.18 -1.97", "O 1.00 2.57 2.70", "O -2.22 0.44 0.61", "O -1.05 0.42 3.28", "O -1.53 2.90 0.05", "O -1.69 2.86 2.66", "Zr 2.35 -1.31 1.42", "O 1.24 2.63 0.09", "O 1.49 -0.11 2.93", "O 2.90 0.46 0.62", "Hf 2.52 1.55 -1.15", "O 0.94 2.48 -2.43"], "next_state_found": {"method": "HSE06", "higher_by_eV": {"HSE06": 0.06}, "net_spin_μB": 1, "structure": "One Y lies on a 7-fold site of Zr, with 7 O at 2.16 to 2.36 Å. One Mg lies 0.45 Å from a 7-fold site of Hf, with 6 O at 1.97 to 2.41 Å. Those two atoms are 3.23 Å apart. Of the host's other atoms, these have drawn together: O–O from 2.72 to 1.46 Å and O–Hf from 3.45 to 2.74 Å. Of the host's other atoms, these have drawn apart: O–Hf from 2.14 to 3.25 Å. Its largest moments, in μB, are 0.63 on O and 0.34 on O."}}, {"method": "HSE06", "charge": -1, "stable_for_fermi_levels_eV": [1.18, 1.34], "net_spin_μB": 0, "structure": "One Mg lies on a 7-fold site of Hf, with 6 O at 1.99 to 2.23 Å. One Y lies on a 7-fold site of Zr, with 8 O at 2.21 to 3.05 Å. Those two atoms are 3.86 Å apart. Of the host's other atoms, these have drawn together: O–O from 2.79 to 1.46 Å. Of the host's other atoms, these have drawn apart: Hf–O from 2.24 to 3.11 Å.", "energy_eV": {"HSE06": 14143.488}, "of_which_Kumagai_Oba_correction_eV": 0.262, "nearest_atoms": ["Mg 0.16 -1.30 -1.41", "Y -0.16 1.30 1.41", "O -0.76 0.39 -1.90", "O -0.71 -1.84 0.37", "O 1.88 -0.28 -1.95", "O 1.25 -2.76 -2.42", "O -1.49 -2.41 -2.35", "O 1.26 2.39 2.71", "O 0.29 -0.86 0.77", "O -2.08 0.41 0.65", "O -0.83 0.28 3.31", "O -1.28 2.79 0.07", "O -1.43 2.73 2.70", "O 1.44 2.37 0.06", "O 1.54 -2.91 0.23"], "next_state_found": {"method": "HSE06", "higher_by_eV": {"HSE06": 0.13}, "net_spin_μB": 0, "structure": "One Mg lies on a 7-fold site of Hf, with 7 O at 2.05 to 2.45 Å. One Y lies on a 7-fold site of Zr, with 8 O at 2.20 to 2.92 Å. One O lies between the sites, with 1 O at 1.46 Å, 1 Mg at 2.05 Å, 1 Y at 2.25 Å and 1 Hf at 2.61 Å. A 3-fold site of O is empty, 2.31 Å from the Mg, 2.04 Å from the Y and 1.42 Å from the O."}}, {"method": "HSE06", "charge": -2, "stable_for_fermi_levels_eV": null, "net_spin_μB": 1, "structure": "One Y lies on a 7-fold site of Zr, with 8 O at 2.13 to 3.03 Å. One Mg lies on a 7-fold site of Hf, with 7 O at 2.06 to 2.56 Å. Those two atoms are 3.85 Å apart. Its largest moments, in μB, are 0.83 on O.", "energy_eV": {"HSE06": 14144.843}, "of_which_Kumagai_Oba_correction_eV": 0.694}, {"method": "HSE06", "charge": -3, "stable_for_fermi_levels_eV": [1.34, 5.58], "net_spin_μB": 0, "structure": "One Mg lies on a 7-fold site of Hf, with 7 O at 2.08 to 2.57 Å. One Y lies on a 7-fold site of Zr, with 7 O at 2.15 to 2.35 Å. Those two atoms are 3.83 Å apart.", "energy_eV": {"HSE06": 14146.165}, "of_which_Kumagai_Oba_correction_eV": 1.241, "nearest_atoms": ["Mg 1.48 -0.03 -1.21", "Y -1.48 0.03 1.21", "O 0.51 -1.65 -2.08", "O 0.09 1.11 -0.13", "O 1.98 -0.98 0.61", "O -0.64 -1.80 0.47", "O 3.18 -1.02 -2.10", "O -0.07 1.09 2.54", "O 2.73 1.42 -0.01", "O 2.53 1.45 -2.60", "O -2.67 1.48 -0.10", "O -3.37 -1.01 0.44", "O -2.14 -0.99 3.18", "O -2.81 1.45 2.54", "O -0.26 1.15 -2.68"], "next_state_found": {"method": "HSE06", "higher_by_eV": {"HSE06": 0.05}, "net_spin_μB": 0, "structure": "One Mg lies on a 7-fold site of Hf, with 7 O at 2.07 to 2.59 Å. One Y lies on a 7-fold site of Zr, with 7 O at 2.17 to 2.33 Å. Those two atoms are 3.39 Å apart."}}, {"method": "HSE06", "charge": -4, "stable_for_fermi_levels_eV": null, "net_spin_μB": 1, "structure": "One Mg lies on a 7-fold site of Hf, with 7 O at 2.07 to 2.58 Å. One Y lies on a 7-fold site of Zr, with 7 O at 2.14 to 2.34 Å. Those two atoms are 3.82 Å apart. Its largest moments, in μB, are 0.38 on Zr.", "energy_eV": {"HSE06": 14152.022}, "of_which_Kumagai_Oba_correction_eV": 1.859}, {"method": "HSE06", "charge": -5, "stable_for_fermi_levels_eV": null, "net_spin_μB": 0, "structure": "One Mg lies on a 7-fold site of Hf, with 7 O at 2.06 to 2.59 Å. One Y lies on a 7-fold site of Zr, with 7 O at 2.14 to 2.37 Å. Those two atoms are 3.84 Å apart. Of the host's other atoms, these have drawn together: Zr–O from 3.23 to 2.56 Å and O–Hf from 3.28 to 2.53 Å.", "energy_eV": {"HSE06": 14157.774}, "of_which_Kumagai_Oba_correction_eV": 2.557}], "search": {"charges_tried": [-7, -6, -5, -4, -3, -2, -1, 0, 1, 2], "r2SCAN_relaxations_in_the_small_cell": 596, "r2SCAN_relaxations_in_the_main_cell": 70, "HSE06_relaxations": 61}, "host_crystal": {"lattice": "relaxed in r²SCAN", "primitive_cell_Å": ["0.0000 5.0513 0.0000", "-0.0078 0.0000 5.0786", "5.2656 0.0000 -0.0080"], "atoms_Å": ["Hf 0.1747 1.1744 0.0010", "Zr 5.1052 3.8692 2.5347", "Zr 2.4724 1.1821 2.5387", "Hf 2.8075 3.8769 -0.0031", "O 0.6838 2.1651 1.8207", "O 4.5383 2.8609 4.3656", "O 1.9054 2.1904 4.3696", "O 3.3166 2.8862 1.8166", "O 1.2180 4.8622 3.8199", "O 4.0558 0.1906 1.2611", "O 1.4230 4.8608 1.2651", "O 3.8508 0.1891 3.8159"], "static_permittivity_in_r2SCAN_xx_yy_zz": [20.5, 25.8, 24.5], "supercells": {"small": {"atoms": 96, "nearest_image_Å": 10.5}, "main": {"atoms": 144, "nearest_image_Å": 12.5, "matrix": [[-2, 1, -1], [1, -2, -1], [-1, -2, 1]], "k_point": [0.188, 0.187, -0.25]}, "large": {"atoms": 312, "nearest_image_Å": 16}}}, "notes_on_the_results": {"notes_with_values_in_HSE06_unless_they_name_another_method": ["Mg_Hf–Y_Zr(+1) has more bonds between the host's anions than at -3, so its further holes may be held by the rearranged host as much as by the defect.", "Mg_Hf–Y_Zr(0) has more of the host's atoms off their sites than at -3, so its further carriers may be held by the rearranged host as much as by the defect.", "Mg_Hf–Y_Zr(+1) has a state in which atoms of the host have joined or left their sites to take the further holes, which isn't counted. It would lie under the less positive charges for a Fermi level below 1.36 eV. The state that is given lies 0.97 eV above it.", "Mg_Hf–Y_Zr(+2) has a state in which atoms of the host have joined or left their sites to take the further holes, which isn't counted. It would lie under the less positive charges for a Fermi level below 1.04 eV.", "Mg_Hf(+1) has more of the host's atoms off their sites than at -2, so its further carriers may be held by the rearranged host as much as by the defect.", "Mg_Hf(+1) wasn't searched in full, and its shape wasn't carried to further charges or to pairs, so a pair's binding against it may be too weak.", "Mg_Hf(0) has more of the host's atoms off their sites than at -2, so its further carriers may be held by the rearranged host as much as by the defect.", "Mg_Hf(+2) has a state in which atoms of the host have joined or left their sites to take the further holes, which isn't counted. It would lie under the less positive charges for a Fermi level below 1.08 eV.", "Y_Zr(+1) has a state in which atoms of the host have joined or left their sites to take the further holes, which isn't counted. It would lie under the less positive charges for a Fermi level below 0.84 eV. The state that is given lies 0.67 eV above it.", "Y_Zr(+2) has a state in which atoms of the host have joined or left their sites to take the further holes, which isn't counted. It would lie under the less positive charges for a Fermi level below 0.69 eV.", "In HSE06 the host traps a hole by itself, 0.34 eV from the band's edge, so a further one that a defect holds no more than 0.05 eV deeper isn't counted."]}, "run_times": ["search of many r²SCAN relaxations, four at a time, in the small cell, 13 runs (96 atoms): 1,529 to 5,365 s each on 16 vCPUs (AMD EPYC, Intel Xeon).", "r²SCAN relaxation, in the main cell, 71 runs: 65 to 570 s each on 8 vCPUs (AMD EPYC, Intel Xeon).", "HSE06 band edges, in the primitive cell (12 atoms): 27 s on 32 vCPUs (AMD EPYC).", "r²SCAN band edges, in the primitive cell, 2 runs (12 atoms): 9 to 48 s each on 32 vCPUs (AMD EPYC).", "HSE06 relaxation, in the main cell, 62 runs: 7 to 38 s each on one H100.", "r²SCAN relaxation, in the large cell: 78 s on 32 vCPUs (AMD EPYC).", "r²SCAN relaxation, in the large cell, 6 runs: 7 to 21 s each on one H100.", "PBE0 relaxation, in the main cell, 7 runs: 6 to 11 s each on one H100.", "PBE0 band edges, in the primitive cell (12 atoms): 24 s on 32 vCPUs (AMD EPYC)."]}